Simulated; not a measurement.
{"formula": "C10H17NO6", "space_group": "P2_1", "property": "electric field gradients and quadrupole couplings", "method": {"name": "r²SCAN+rVV10", "program": "dft", "known_error": "In our tests on 74 crystals, 83 quadrupole couplings of various elements lay typically 10% from the measured ones, and within 25% four times in five, though small ones can be far off."}, "notes": ["The gradients are for atoms at rest. Vzz is the tensor's principal value of largest size. A coupling is the size of eQVzz/h, for the isotope's tabulated quadrupole moment Q (Stone, IAEA, INDC(NDS)-0833, 2021). A site's number counts its element's sites in the structure's order.", "Our tests had no ²H, and no ¹⁴N in a molecule. Where water or a CH₃, NH₃ or NH₄ group turns, a measured coupling is an average, and can be far smaller.", "The remaining notes are on the crystal's structure and ground state.", "In a crystal of molecules, the gap in r²SCAN+rVV10 was typically 35 to 45% narrower than by G₀W₀ in our tests."], "caution": "Some of these results are doubtful; see the notes after them.", "values": {"sites": {"C1": {"Vzz_1e21_V_per_m2": 3.53, "asymmetry": 0.42}, "C2": {"Vzz_1e21_V_per_m2": 3.71, "asymmetry": 0.09}, "C3": {"Vzz_1e21_V_per_m2": 3.65, "asymmetry": 0.6}, "C4": {"Vzz_1e21_V_per_m2": 3.07, "asymmetry": 0.18}, "C5": {"Vzz_1e21_V_per_m2": 3.46, "asymmetry": 0.33}, "C6": {"Vzz_1e21_V_per_m2": 0.63, "asymmetry": 0.53}, "C7": {"Vzz_1e21_V_per_m2": 3.54, "asymmetry": 0.42}, "C8": {"Vzz_1e21_V_per_m2": 3.96, "asymmetry": 0.98}, "C9": {"Vzz_1e21_V_per_m2": 3.52, "asymmetry": 0.47}, "C10": {"Vzz_1e21_V_per_m2": 0.64, "asymmetry": 0.05}, "H1": {"Vzz_1e21_V_per_m2": 2.67, "asymmetry": 0.06, "isotope": "2H", "quadrupole_coupling_size_MHz": 0.184, "highest_NQR_line_MHz": 0.141}, "H2": {"Vzz_1e21_V_per_m2": 2.84, "asymmetry": 0.04, "isotope": "2H", "quadrupole_coupling_size_MHz": 0.196, "highest_NQR_line_MHz": 0.149}, "H3": {"Vzz_1e21_V_per_m2": 3.07, "asymmetry": 0.17, "isotope": "2H", "quadrupole_coupling_size_MHz": 0.212, "highest_NQR_line_MHz": 0.169}, "H4": {"Vzz_1e21_V_per_m2": 2.55, "asymmetry": 0.04, "isotope": "2H", "quadrupole_coupling_size_MHz": 0.176, "highest_NQR_line_MHz": 0.134}, "H5": {"Vzz_1e21_V_per_m2": 2.57, "asymmetry": 0.04, "isotope": "2H", "quadrupole_coupling_size_MHz": 0.178, "highest_NQR_line_MHz": 0.135}, "H6": {"Vzz_1e21_V_per_m2": 2.6, "asymmetry": 0.04, "isotope": "2H", "quadrupole_coupling_size_MHz": 0.179, "highest_NQR_line_MHz": 0.136}, "H7": {"Vzz_1e21_V_per_m2": 2.73, "asymmetry": 0.08, "isotope": "2H", "quadrupole_coupling_size_MHz": 0.188, "highest_NQR_line_MHz": 0.145}, "H8": {"Vzz_1e21_V_per_m2": 2.74, "asymmetry": 0.06, "isotope": "2H", "quadrupole_coupling_size_MHz": 0.189, "highest_NQR_line_MHz": 0.145}, "H9": {"Vzz_1e21_V_per_m2": 3.05, "asymmetry": 0.17, "isotope": "2H", "quadrupole_coupling_size_MHz": 0.211, "highest_NQR_line_MHz": 0.167}, "H10": {"Vzz_1e21_V_per_m2": 2.84, "asymmetry": 0.04, "isotope": "2H", "quadrupole_coupling_size_MHz": 0.196, "highest_NQR_line_MHz": 0.149}, "H11": {"Vzz_1e21_V_per_m2": 2.79, "asymmetry": 0.04, "isotope": "2H", "quadrupole_coupling_size_MHz": 0.193, "highest_NQR_line_MHz": 0.147}, "H12": {"Vzz_1e21_V_per_m2": 2.83, "asymmetry": 0.04, "isotope": "2H", "quadrupole_coupling_size_MHz": 0.196, "highest_NQR_line_MHz": 0.149}, "H13": {"Vzz_1e21_V_per_m2": 2.67, "asymmetry": 0.06, "isotope": "2H", "quadrupole_coupling_size_MHz": 0.185, "highest_NQR_line_MHz": 0.141}, "H14": {"Vzz_1e21_V_per_m2": 2.83, "asymmetry": 0.04, "isotope": "2H", "quadrupole_coupling_size_MHz": 0.196, "highest_NQR_line_MHz": 0.149}, "H15": {"Vzz_1e21_V_per_m2": 3.21, "asymmetry": 0.17, "isotope": "2H", "quadrupole_coupling_size_MHz": 0.222, "highest_NQR_line_MHz": 0.176}, "H16": {"Vzz_1e21_V_per_m2": 2.98, "asymmetry": 0.16, "isotope": "2H", "quadrupole_coupling_size_MHz": 0.206, "highest_NQR_line_MHz": 0.163}, "H17": {"Vzz_1e21_V_per_m2": 2.79, "asymmetry": 0.03, "isotope": "2H", "quadrupole_coupling_size_MHz": 0.193, "highest_NQR_line_MHz": 0.146}, "O1": {"Vzz_1e21_V_per_m2": 15.7, "asymmetry": 0.96, "isotope": "17O", "quadrupole_coupling_size_MHz": 9.7, "highest_NQR_line_MHz": 2.58}, "O2": {"Vzz_1e21_V_per_m2": -16.4, "asymmetry": 0.95, "isotope": "17O", "quadrupole_coupling_size_MHz": 10.1, "highest_NQR_line_MHz": 2.7}, "O3": {"Vzz_1e21_V_per_m2": -18.6, "asymmetry": 0.93, "isotope": "17O", "quadrupole_coupling_size_MHz": 11.5, "highest_NQR_line_MHz": 3.09}, "O4": {"Vzz_1e21_V_per_m2": -19.2, "asymmetry": 0.92, "isotope": "17O", "quadrupole_coupling_size_MHz": 11.9, "highest_NQR_line_MHz": 3.19}, "O5": {"Vzz_1e21_V_per_m2": -16.1, "asymmetry": 0.96, "isotope": "17O", "quadrupole_coupling_size_MHz": 9.96, "highest_NQR_line_MHz": 2.65}, "O6": {"Vzz_1e21_V_per_m2": -13.2, "asymmetry": 0.58, "isotope": "17O", "quadrupole_coupling_size_MHz": 8.19, "highest_NQR_line_MHz": 2.33}, "N": {"Vzz_1e21_V_per_m2": -6.6, "asymmetry": 0.4, "Vzz_axis": "at 90° to the line to its nearest atom, an H", "isotope": "14N", "quadrupole_coupling_size_MHz": 3.26, "highest_NQR_line_MHz": 2.78}}}, "structure": {"cell": {"a": 6.063, "b": 6.639, "c": 13.55, "beta": 100.23}, "sites": [["C", "2a", 0.0264, 0, 0.3579], ["C", "2a", 0.0352, 0.4634, 0.7534], ["C", "2a", 0.0773, 0.09, 0.793], ["C", "2a", 0.1796, 0.5204, 0.5915], ["C", "2a", 0.196, 0.29, 0.7831], ["C", "2a", 0.2156, 0.6272, 0.9796], ["C", "2a", 0.2864, 0.7301, 0.5955], ["C", "2a", 0.3056, 0.5643, 0.887], ["C", "2a", 0.3726, 0.266, 0.7155], ["C", "2a", 0.4636, 0.1474, 0.1169], ["H", "2a", 0.0175, 0.6065, 0.146], ["H", "2a", 0.0491, 0.563, 0.9768], ["H", "2a", 0.1068, 0.2888, 0.3387], ["H", "2a", 0.118, 0.9393, 0.2152], ["H", "2a", 0.1234, 0.87, 0.3907], ["H", "2a", 0.1257, 0.4894, 0.5114], ["H", "2a", 0.1557, 0.8436, 0.5765], ["H", "2a", 0.2021, 0.972, 0.8118], ["H", "2a", 0.2191, 0.5841, 0.2934], ["H", "2a", 0.2039, 0.7911, 0.9816], ["H", "2a", 0.3262, 0.579, 0.0479], ["H", "2a", 0.3485, 0.114, 0.0474], ["H", "2a", 0.3796, 0.7641, 0.6703], ["H", "2a", 0.4007, 0.0832, 0.1806], ["H", "2a", 0.4214, 0.1993, 0.4441], ["H", "2a", 0.4642, 0.3399, 0.5851], ["H", "2a", 0.4719, 0.3106, 0.1264], ["O", "2a", 0.0669, 0.536, 0.2976], ["O", "2a", 0.1685, 0.1695, 0.3777], ["O", "2a", 0.1572, 0.6315, 0.7988], ["O", "2a", 0.3035, 0.3478, 0.8813], ["O", "2a", 0.4282, 0.7412, 0.523], ["O", "2a", 0.4672, 0.6503, 0.2568], ["N", "2a", 0.3472, 0.3679, 0.6293]], "relaxed_in": "r²SCAN+rVV10", "starting_structure": "a measured one from the Crystallography Open Database"}, "ground_state": {"method": "r²SCAN+rVV10", "program": "dft", "energy_above_hull_meV_per_atom": 186, "magnetic_order": "none"}, "notes_on_the_results": {"notes": ["By Löwdin's projections, N's p orbital along the axis of Vzz holds 1.58 electrons, and the two across it 1.24 each on average. These counts move charge from anions to cations, so they compare only between sites with like neighbours, and to about 0.03 electron. In our tests such counts followed large changes of a gradient, but not always those of about 10%.", "Where the asymmetry is near 1, Vzz's sign and axis say little."]}, "run_times": {"this_property": ["r²SCAN+rVV10 single point with electric field gradients (68 atoms, 72 k-points): 45 s on 16 vCPUs (Intel Xeon).", "r²SCAN+rVV10 single point (68 atoms, 72 k-points): 25 s on 16 vCPUs (AMD EPYC).", "Together these used 19 vCPU-minutes."]}}